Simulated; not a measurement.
{"material": "amorphous Zr₅₃La₃₆Y₁₁ oxide", "family": "amorphous high-κ oxides", "design": {"base": "Zr", "second": "La", "second_percent": 36, "third": "Y", "third_percent": 11, "fourth": null, "fourth_percent": 0, "nitrogen": 0}, "nominal_atomic_percent": {"La": 13.02, "O": 63.83, "Y": 3.98, "Zr": 19.17}, "method": "One cell of this glass, which learned potentials quenched from the melt and DFT then relaxed. One cell's values scatter about the glass's. Springs kept the hot anions from pairing. So fast a quench leaves more disorder than a real glass has, and the composition may really crystallise or unmix. VASP then calculated the cells in r²SCAN+rVV10 at one k-point, without spin. A cell counts as relaxed if no force is over 0.15 eV/Å. A learned potential proposes how the ions follow a strain or a field, and directions in which it slides are pinned. That can leave one cell's modulus a fifth too high. The moduli are Voigt's averages, an upper bound. Neighbours are counted within 1.32 times the cation's usual distance to its three nearest anions, and their means are over the cations. The mean bond length averages each kind of bond's median. The formation energy is from the elements' crystals and molecules, whose runs had their own cutoff and k-meshes, with no correction. The electrons' responses are plain r²SCAN's. The spectrum is of independent electrons on a finer mesh, with the empty bands raised by HSE06's shift. Tauc's line is fitted where α is 30,000 to 200,000 per cm, and no gap is given where it ends well below the cells' lowest transitions. The index is at 633 nm, from ε∞ in a finite field, with that spectrum's dispersion.", "check_against_measurements": {"summary": "Against measurements on dense films and bulk glasses of oxides and oxynitrides, this method's mean error, and its root-mean-square error in a change, were: density 1% low and 5% (45 cases); Young's modulus 18% low and 21% (29 cases); index 1% high and 3% (34 cases); dielectric constant κ 3% low and 37% (76 cases); Tauc gap 13% low and 23% (31 cases, and 1 with no value). Over amorphous materials of all sorts, they were 1% high and 2% for 50 bond lengths, and 1% high and 13% for 53 coordination numbers. No formation energy or thermal conductivity was compared.", "properties": {"density": {"bar": "met", "least_change_taken_as_resolved": "12%"}, "Young's modulus": {"bar": "missed, with an error in a change of 21% (23% among films), against a bar of 11% and 64% for predicting no change", "least_change_taken_as_resolved": "26%"}, "refractive index": {"bar": "missed, with an error in a change of 4.1% among films, against a bar of 3.5% and 19% for predicting no change", "least_change_taken_as_resolved": "7%"}, "dielectric constant κ": {"bar": "missed, with an error in a change of 37% (45% among films), against a bar of 15% and 90% for predicting no change", "least_change_taken_as_resolved": "57%"}, "Tauc gap": {"bar": "missed, with an error in a change of 23%, against a bar of 9% and 39% for predicting no change", "least_change_taken_as_resolved": "26%"}, "mean bond length": {"bar": "missed, with an error in a change of 2.7% among films, against a bar of 2% and 22% for predicting no change", "least_change_taken_as_resolved": "4%"}, "mean coordination number": {"bar": "missed, with an error in a change of 13% (15% among films), against a bar of 10% and 69% for predicting no change", "least_change_taken_as_resolved": "17%"}}}, "known_limit": "In the comparison with measurements, five of nine films with much La or Zr had a calculated κ of 1.6 to 1.8 times the measured one, though two of LaLuO₃ had a third too little. So a rise in κ that comes from adding either may not be real.", "atoms_in_the_cell": {"La": 14, "O": 65, "Y": 4, "Zr": 19}, "density_g_per_cm3": 5.861, "youngs_modulus_gpa": 109.771, "mean_coordination": 6.784, "mean_bond_length_angstrom": 2.326, "formation_energy_ev_per_atom": -3.716, "static_dielectric_constant": 23.983, "refractive_index": 2.128, "tauc_gap_ev": 5.032, "bulk_modulus_gpa": 80.743, "shear_modulus_gpa": 43.101, "electronic_dielectric_constant": 4.382, "hse06_gap_between_levels_at_gamma_ev": 4.997, "failures": [], "structure_from_the_learned_potential": {"cubic_cell_side_angstrom": 11.287, "positions_angstrom": {"La": [[1.53, 10.127, 4.314], [5.399, 4.998, 8.154], [7.118, 8.667, 8.49], [7.264, 9.962, 4.761], [7.113, 3.211, 2.46], [1.818, 10.827, 0.749], [1.959, 2.392, 7.225], [7.097, 1.966, 6.538], [1.353, 5.751, 5.073], [9.839, 8.805, 1.896], [7.733, 6.142, 5.411], [10.18, 4.81, 8.237], [9.601, 0.803, 2.271], [1.926, 2.948, 2.648]], "O": [[9.032, 6.874, 9.235], [8.739, 7.07, 3.123], [7.27, 0.159, 9.848], [8.566, 4.673, 3.874], [10.831, 7.132, 0.53], [4.285, 2.235, 6.418], [4.45, 0.762, 10.99], [10.989, 9.705, 10.952], [6.198, 7.883, 3.758], [5.686, 4.607, 11.085], [3.35, 0.418, 8.262], [8.404, 1.941, 4.266], [8.431, 10.544, 0.747], [0.161, 6.806, 3.073], [9.569, 1.633, 11.15], [8.962, 10.197, 3.498], [0.398, 6.244, 9.516], [5.807, 7.292, 6.823], [0.198, 10.532, 2.464], [5.818, 2.183, 8.895], [8.259, 8.323, 6.292], [0.429, 4.686, 1.246], [9.181, 1.592, 8.305], [3.562, 3.75, 9.194], [3.483, 3.393, 0.886], [11.042, 1.996, 5.938], [8.924, 3.97, 6.419], [5.788, 10.607, 7.365], [2.586, 9.469, 10.082], [3.227, 9.389, 7.002], [0.723, 3.522, 9.647], [9.352, 4.277, 10.488], [1.318, 4.738, 7.37], [0.55, 8.489, 8.193], [8.427, 0.019, 6.304], [2.744, 0.602, 2.71], [7.752, 7.638, 0.435], [8.045, 5.223, 1.279], [5.743, 0.64, 5.012], [6.572, 2.116, 0.329], [2.749, 5.558, 2.653], [11.031, 10.0, 5.909], [2.267, 8.503, 1.742], [11.239, 4.294, 3.895], [6.709, 0.724, 2.432], [3.783, 5.509, 5.967], [9.436, 9.37, 8.579], [9.685, 3.185, 2.062], [2.795, 7.791, 4.787], [10.453, 6.543, 6.281], [5.738, 5.186, 2.761], [0.379, 0.199, 8.445], [2.347, 3.491, 4.956], [4.66, 2.633, 3.34], [3.417, 6.722, 8.469], [6.212, 4.189, 5.881], [2.185, 0.437, 5.82], [2.83, 6.11, 11.175], [4.064, 10.193, 4.394], [7.506, 4.538, 8.82], [5.517, 9.624, 10.132], [4.986, 7.233, 1.193], [6.118, 6.836, 9.588], [0.734, 1.707, 1.02], [5.01, 10.204, 1.799]], "Y": [[4.161, 8.397, 2.986], [7.907, 2.534, 9.89], [4.2, 7.874, 10.439], [9.528, 11.089, 10.036]], "Zr": [[4.125, 11.286, 6.228], [5.215, 0.121, 9.149], [4.283, 5.245, 1.316], [7.755, 5.821, 10.546], [1.861, 10.059, 8.372], [6.966, 6.863, 2.115], [4.375, 3.71, 5.05], [10.699, 7.94, 9.906], [10.934, 3.175, 0.054], [1.37, 6.667, 1.441], [4.71, 2.779, 10.7], [9.769, 3.243, 4.815], [2.052, 5.2, 9.248], [10.204, 8.441, 6.81], [10.24, 0.485, 6.926], [6.503, 11.149, 0.591], [3.874, 7.468, 6.546], [9.962, 5.298, 2.448], [4.742, 0.51, 3.158]]}}, "structure_relaxed_by_dft": {"cubic_cell_side_angstrom": 11.286, "positions_angstrom": {"La": [[1.542, 10.076, 4.321], [5.39, 4.991, 8.153], [7.118, 8.674, 8.491], [7.243, 9.974, 4.785], [7.108, 3.214, 2.458], [1.819, 10.822, 0.759], [1.956, 2.386, 7.245], [7.106, 1.98, 6.567], [1.359, 5.746, 5.072], [9.844, 8.8, 1.905], [7.693, 6.15, 5.393], [10.172, 4.792, 8.233], [9.594, 0.796, 2.279], [1.923, 2.934, 2.647]], "O": [[9.036, 6.869, 9.219], [8.743, 7.058, 3.103], [7.273, 0.159, 9.845], [8.563, 4.674, 3.854], [10.82, 7.103, 0.54], [4.279, 2.227, 6.42], [4.434, 0.762, 10.997], [11.001, 9.698, 10.963], [6.208, 7.88, 3.762], [5.671, 4.601, 11.085], [3.346, 0.432, 8.27], [8.429, 1.943, 4.241], [8.451, 10.543, 0.743], [0.165, 6.817, 3.077], [9.564, 1.636, 11.139], [8.913, 10.174, 3.477], [0.402, 6.253, 9.519], [5.807, 7.276, 6.831], [0.19, 10.542, 2.501], [5.818, 2.174, 8.896], [8.256, 8.313, 6.299], [0.446, 4.689, 1.23], [9.167, 1.617, 8.287], [3.553, 3.741, 9.18], [3.467, 3.404, 0.876], [11.029, 2.009, 5.934], [8.908, 3.99, 6.411], [5.774, 10.619, 7.366], [2.607, 9.49, 10.067], [3.249, 9.383, 7.014], [0.72, 3.515, 9.635], [9.358, 4.276, 10.479], [1.323, 4.743, 7.373], [0.548, 8.501, 8.199], [8.424, 0.026, 6.31], [2.75, 0.598, 2.727], [7.769, 7.651, 0.421], [8.041, 5.228, 1.255], [5.748, 0.67, 5.001], [6.558, 2.108, 0.332], [2.749, 5.556, 2.661], [11.027, 9.989, 5.908], [2.266, 8.52, 1.758], [11.246, 4.285, 3.876], [6.723, 0.724, 2.429], [3.787, 5.503, 5.96], [9.432, 9.361, 8.592], [9.689, 3.204, 2.022], [2.768, 7.8, 4.796], [10.48, 6.541, 6.273], [5.749, 5.201, 2.758], [0.364, 0.21, 8.456], [2.347, 3.47, 4.952], [4.663, 2.65, 3.316], [3.415, 6.711, 8.472], [6.202, 4.187, 5.875], [2.154, 0.377, 5.878], [2.832, 6.122, 11.182], [4.094, 10.194, 4.404], [7.51, 4.53, 8.814], [5.535, 9.626, 10.147], [4.989, 7.236, 1.196], [6.115, 6.834, 9.597], [0.735, 1.697, 1.008], [5.018, 10.191, 1.806]], "Y": [[4.173, 8.398, 2.991], [7.9, 2.53, 9.904], [4.202, 7.879, 10.442], [9.536, 11.089, 10.033]], "Zr": [[4.13, 0.017, 6.229], [5.201, 0.118, 9.167], [4.279, 5.245, 1.32], [7.766, 5.823, 10.528], [1.864, 10.074, 8.354], [6.968, 6.867, 2.098], [4.366, 3.707, 5.043], [10.695, 7.937, 9.912], [10.932, 3.174, 0.055], [1.373, 6.67, 1.453], [4.692, 2.78, 10.697], [9.766, 3.268, 4.813], [2.047, 5.198, 9.251], [10.204, 8.422, 6.816], [10.246, 0.486, 6.922], [6.522, 11.13, 0.59], [3.87, 7.463, 6.556], [9.968, 5.308, 2.425], [4.757, 0.52, 3.149]]}}, "run_times": ["melt and quench on the learned potential PET-MAD-S 1.6 (with VASP's single points, to correct its pressure), 6 runs (97 to 102 atoms): 7,183 to 14,012 s each on 4 vCPUs (AMD EPYC).", "r²SCAN+rVV10 relaxation in VASP, 6 runs (97 to 102 atoms): 341 to 911 s each on 16 vCPUs (AMD EPYC, Intel Xeon).", "r²SCAN response to a field in VASP, 4 runs (97 to 102 atoms): 2,931 to 3,645 s each on 16 vCPUs (AMD EPYC).", "r²SCAN response to a field in VASP (again, by damped steps, as the Born charges had missed their sum rule), 2 runs (97 atoms): 3,263 to 3,823 s each on 16 vCPUs (AMD EPYC).", "r²SCAN+rVV10 force constants in VASP, 4 runs (97 to 102 atoms): 669 to 1,932 s each on 16 vCPUs (AMD EPYC, Intel Xeon).", "r²SCAN+rVV10 elastic constants in VASP, with no result: 1,020 s on 16 vCPUs (AMD EPYC).", "HSE06 levels in VASP, 4 runs (97 to 102 atoms): 238 to 662 s each on 16 vCPUs (AMD EPYC, Intel Xeon).", "r²SCAN optical spectrum in VASP, 4 runs (97 to 102 atoms): 858 to 1,795 s each on 16 vCPUs (AMD EPYC, Intel Xeon).", "r²SCAN+rVV10 elastic constants in VASP, 5 runs (97 to 102 atoms): 1,006 to 2,590 s each on 16 vCPUs (AMD EPYC)."]}